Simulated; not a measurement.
{"formula": "RbCdPdBr6", "space_group": "C2", "property": "effective masses", "method": {"name": "r²SCAN+rVV10 without spin–orbit coupling or phonons, as the bare bands' conductivity masses, averaged over each edge's carriers at 300 K", "program": "The DFT code and BoltzTraP2 26.3.1"}, "notes": ["A carrier's mass is the harmonic mean over directions.", "The distance to the next band is the least at one k-point, among the states within 0.1 eV of the edge.", "The masses are averaged over magnetic domains.", "The moments are held in their order, which a real crystal may have lost at 300 K. Another order, even of nearly the same energy, can halve or double a heavy mass.", "The remaining notes are on the crystal's structure and ground state.", "Without a U, the gap in r²SCAN+rVV10 of a compound with moments on an open d shell can be several times too narrow.", "r²SCAN+rVV10 can choose the wrong magnetic order, or give one to a crystal that really has none."], "caution": "Some of these results are doubtful; see the notes after them.", "values": {"electron_mass_mₑ": 15, "electron_masses_by_direction_mₑ": {"along b": 12, "at 11° from the normal to the bc plane": 14, "at 11° from c": 24}, "electron_density_of_states_mass_mₑ": 10, "effective_density_of_conduction_states_at_300_K_per_cm3": 8.3e+20, "distance_to_the_next_conduction_band_of_its_spin_eV": 0.02, "hole_mass_mₑ": 27, "hole_masses_by_direction_mₑ": {"at 19° from [10−1]": 17, "along b": 31, "at 22° from the normal to the bc plane": 43}, "hole_density_of_states_mass_mₑ": 10, "effective_density_of_valence_states_at_300_K_per_cm3": 8e+20, "distance_to_the_next_valence_band_of_its_spin_eV": 0.7}, "structure": {"cell": {"a": 7.084, "b": 11.484, "c": 7.527, "beta": 93.11}, "sites": [["Rb", "2a", 0, 0, 0], ["Cd", "2b", 0, 0.6743, 0.5], ["Pd", "2b", 0, 0.3261, 0.5], ["Br", "4c", 0.1407, 0.4815, 0.6931], ["Br", "4c", 0.1711, 0.1781, 0.6902], ["Br", "4c", 0.2066, 0.8131, 0.7224]], "relaxed_in": "r²SCAN+rVV10", "starting_structure": "a calculated one from the Alexandria database"}, "ground_state": {"method": "r²SCAN+rVV10", "program": "dft", "energy_above_hull_meV_per_atom": 88, "magnetic_order": "antiferromagnetic", "kind_of_order_is_decided_in_this_method": false}, "notes_on_the_results": {"notes": ["The gap of these bands, 0.74 eV, is well under HSE06's, 1.62, so their edges may be other states than the real ones, or have other shapes.", "The magnetic cell is twice as large as the crystal's primitive cell. That folds the bands, so the next band can be the same one, brought from another wavevector.", "The remaining notes are on the crystal's structure and ground state.", "The magnetic order is undecided, since the lowest states are too close to rank with confidence.", "The gap depends on the order: in r²SCAN+rVV10 and on the same k-points, another state, with a net moment of 1.0 μB per formula unit, has a gap that is 0.07 eV narrower."], "on_the_method": {"known_error": "We have no test on magnets or on bands as narrow as its electrons' and holes', whose masses depend strongly on the functional, and whose real carriers often hop as small polarons."}}, "run_times": {"this_property": ["r²SCAN+rVV10 single point with band energies, 4 runs (18 atoms, 90 k-points, spin-polarised): from 2.7 min (bands at 46 k-points) to 5.5 min (bands at 320 k-points) on 16 vCPUs (Intel Xeon), summing to 16 min.", "BoltzTraP2, band interpolation and Boltzmann transport (18 atoms, 8 bands, 228 irreducible k-points): 3 s on 4 vCPUs (Intel Xeon).", "Together these used 4.4 vCPU-hours."]}}